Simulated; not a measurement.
{"formula": "Rb2V3O8", "space_group": "P4bm", "property": "lattice thermal conductivity", "of": {"temperature_K": 600}, "method": {"name": "the phonons' Boltzmann equation with three-phonon, four-phonon and isotope scattering but none by spins, and wave-like tunnelling between branches, on forces from r²SCAN+U", "program": "The DFT code, phono3py 4.13 and FourPhonon 1.3, with our own scripts for the force constants", "known_error": "In our tests near 300 K, some in PBEsol, crystals that were too anharmonic for this method or had imaginary modes came out at 0.3 to 4 times the measured value."}, "notes": ["The crystal is taken as perfectly ordered, and any mixing of its elements on one kind of site, as in a solid solution, would usually lower the conductivity, and greatly if their masses differ widely.", "The forces are those of the ferromagnetic state that was calculated, at 0 K. Heat that the spins carry is left out, and so is their scattering of phonons. That scattering would lower the lattice's part, above all where the spins are disordered. In our test at 300 K, MnF₂, MnO and MnTe, and NiO and Fe₂O₃ with a U, came out at 0.7 to 1.4 times their measured conductivities, but Cr₂O₃ at 3.4 times.", "Wavevectors q are in the reciprocal axes of the conventional cell.", "The remaining notes are on the crystal's structure and ground state.", "r²SCAN+U can choose the wrong magnetic order, or give one to a crystal that really has none.", "A U can give moments to a compound with one d electron that really has none, as it does the metal SrVO₃, and VO₂, whose ions really pair."], "caution": "Some of these results are doubtful; see the notes after them.", "structure": {"cell": {"a": 8.898, "c": 5.614}, "sites": [["Rb", "4c", 0.1698, 0.6698, 0], ["V", "2a", 0, 0, 0.4695], ["V", "4c", 0.3664, 0.8664, 0.4749], ["O", "2a", 0, 0, 0.7546], ["O", "2b", 0.5, 0, 0.3594], ["O", "4c", 0.3703, 0.8703, 0.7655], ["O", "8d", 0.085, 0.1929, 0.3672]], "relaxed_in": "r²SCAN+U (U = 1 eV on V)", "starting_structure": "a calculated one from the Materials Project"}, "values": {"conductivity_W_per_m_K": null}, "ground_state": {"method": "r²SCAN+U", "program": "dft", "energy_above_hull_meV_per_atom": 0, "magnetic_order": "ferromagnetic", "kind_of_order_is_decided_in_this_method": false}, "notes_on_the_results": {"notes": ["The conductivity isn't settled, since at 600 K the calculated widths of its phonons are on average 16.2% of their frequencies, counting none as over 100%, and we trust this perturbation theory only up to 8%. Without four-phonon scattering, whose calculated rates are unsure once they are so high, the mean width would be 8.8%. The fitted force constants give no imaginary phonon.", "The solution itself came to 0.86 W/(m K), as a mean over directions. That and the figures below may be far off, and count as no values. In our tests, crystals that were too anharmonic mostly came out at 0.4 to 0.9 times their measured conductivities, but CuI at 4 times. The force constants were fitted to the forces in 54 randomly displaced supercells, with Born charges found by perturbation theory with PBEsol+U, on the crystal as relaxed in that, with a U of 2.4 eV on V.", "By direction, the solution came to 1.05 W/(m K) in the plane of a and b, and 0.47 along c.", "The heat capacity is 2.21 MJ/(m³ K). In displacements as large as classical thermal motion's, the cubic forces are 23% of the harmonic ones. The strongest bonds set that figure, which says little of a loosely held atom. Over all the modes, most of which carry little heat, the phonons' widths are on average 16.2% of their frequencies, and would be 8.8% without four-phonon scattering. Four-phonon collisions make 38% of the scattering of those that carry the heat.", "Half of the heat is carried by phonons below 164 cm⁻¹, and nine tenths below 422, in a spectrum that reaches 1047 and whose widest gap runs from 541 to 741. Half is carried by free paths of over 0.46 nm, in modes that hold 7.3% of the heat capacity. Half is carried by phonons that are faster than 1.9 km/s, and half by those that live longer than 0.25 ps. These medians follow whichever modes still carry the heat, so more scattering can raise them. Those figures are of the mean over directions. In the worst one, half of the heat is carried by modes that hold 0.31% of the heat capacity, and the carriers' velocities have a median component that way of 1.5 km/s, and their lifetimes a median of 0.67 ps. In the best, those are 4.4%, 1.6 km/s and 0.25 ps.", "By frequency, in steps of 100 cm⁻¹ from zero, the shares of the heat are 35, 21, 18, 15, 3, 0, 0, 1 and 4%, with 3% above 900. By branch, counted from the lowest at each wavevector, the first 6 carry 9, 8, 5, 1, 2 and 1%, and the other 72 together 74%.", "These are the 8 modes with the largest shares of the heat on this mesh of 225 wavevectors, each with its number of equivalent wavevectors, its frequency, speed and lifetime, and their joint share: branch 2 at q = (1/5, 0, 0), ×4, 24 cm⁻¹, 2.7 km/s, 3.8 ps, 4.0%; branch 3 at q = (0, 0, 1/9), ×2, 21 cm⁻¹, 3.1 km/s, 6.3 ps, 3.8%; branch 1 at q = (1/5, 0, 0), ×4, 17 cm⁻¹, 2.2 km/s, 3.1 ps, 2.1%; branch 2 at q = (1/5, 0, 1/9), ×8, 26 cm⁻¹, 2.2 km/s, 1.8 ps, 2.0%; branch 1 at q = (1/5, 0, 1/9), ×8, 17 cm⁻¹, 1.6 km/s, 2.8 ps, 1.6%; branch 1 at q = (1/5, 1/5, 1/9), ×8, 23 cm⁻¹, 1.9 km/s, 1.8 ps, 1.3%; branch 1 at q = (1/5, 1/5, 0), ×4, 25 cm⁻¹, 2.1 km/s, 1.8 ps, 1.0%; branch 26 at q = (2/5, 1/5, 1/9), ×16, 146 cm⁻¹, 3.2 km/s, 0.28 ps, 1.0%. The modes nearest Γ also stand for the longer waves that the mesh misses, so their shares, and those of the lowest frequencies, depend on the mesh. The four-phonon rates are sampled at random, so the lifetime and share of a mode that is scattered mostly that way can be far off.", "It would be 22% higher without four-phonon scattering, the same with one isotope of each element, and the same by relaxation times, which treat every collision as resisting the flow. Tunnelling between modes gives 74% of it, or 0.64 W/(m K), which is left out of the shares of the heat above. In grains of 100 nm, whose walls scatter every phonon, it is 0.85 W/(m K), or 99% as much. That includes 0.64 W/(m K) of tunnelling, which was calculated again with the walls' scattering added to the modes' widths. Of the heat in those grains, tunnelling aside, half is carried below 167 cm⁻¹ and nine tenths below 431, and the lowest three branches carry 21%. With tunnelling, the conductivity within such a grain is 1.05 W/(m K) along a, 1.05 along b and 0.46 along c. Tunnelling isn't calculated again for the mean values without four-phonon scattering and with one isotope of each element, but is held at 0.64 W/(m K).", "By the fitted force constants, the lowest optical mode at Γ is 36 cm⁻¹, moving the atoms mostly perpendicular to c, with 98% of its kinetic energy on Rb; and the lowest mode of the waves that double the cell, at Z, is 25 cm⁻¹, moving the atoms mostly perpendicular to c, with 64% of its kinetic energy on Rb, 21% on O and 15% on V. Under 40 cm⁻¹ the fit can be off by tens of cm⁻¹, and can hide a weak instability. A mode can be low because its atoms are heavy, so these shares needn't show which atom is held most loosely.", "At 600 K its phonons are strongly damped. Heat then also shifts their frequencies, which is left out, and can change the value by a third or more.", "A separate calculation of its harmonic spectrum, by frozen waves, found no imaginary mode at its own wavevectors.", "The remaining notes are on the crystal's structure and ground state.", "The magnetic order is undecided, since the lowest states are too close to rank with confidence."]}, "run_times": {"this_property": ["Drawing of randomly displaced supercells: 2 s on 4 vCPUs (Intel Xeon).", "r²SCAN+U single point, 52 runs (spin-polarised): from 30 s (104 atoms, 3 k-points) to 3.4 min (78 atoms, 18 k-points) on 16 vCPUs, summing to 72 min.", "r²SCAN+U single point, 6 runs (spin-polarised): from 2.0 min (104 atoms, 4 k-points) to 6.4 min (130 atoms, 4 k-points) on 4 vCPUs, summing to 24 min.", "PBEsol+U single point, 3 runs (26 atoms, spin-polarised): from 16 s (24 k-points) to 58 s (90 k-points) on 4 vCPUs, summing to 99 s.", "PBEsol+U search for the lowest filling of the orbitals (26 atoms, 8 k-points, spin-polarised, light settings): 9 s on 4 vCPUs (AMD EPYC 9R45).", "PBEsol+U relaxation (26 atoms, 24 k-points, spin-polarised, 6 steps): 53 s on 4 vCPUs (Intel Xeon Platinum 8375C).", "PBEsol+U single point with band energies, 2 runs (26 atoms, 90 k-points, spin-polarised): 75 s (bands at 19 k-points) and 1.7 min (bands at 27 k-points) on 4 vCPUs (Intel Xeon Platinum 8488C).", "PBEsol+U DFPT permittivity and Born charges with their ground state (26 atoms, 45 k-points, 96-point k-mesh for the field's response in a reduced basis, spin-polarised): 78 s on one H100 GPU.", "phono3py and FourPhonon, phonon Boltzmann transport with three-phonon scattering and randomly sampled four-phonon processes, after a fit of force constants to given forces (26 atoms, 225 three-phonon q-points): 3.3 min on 16 vCPUs (AMD EPYC).", "Together these used 22 vCPU-hours and 78 s of an H100."]}}